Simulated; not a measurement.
{"material": "amorphous SiO₂/largely crystalline HfO₂ with an oxide layer of 50% Al and 50% Hg", "family": "dipole layers between amorphous silica and largely crystalline hafnia", "design": {"dopant": "Hg", "codopant": "Al", "share": 50}, "added_cations_1e14_per_cm2": {"Al": 3.63, "Hg": 3.63}, "method": "Learned potentials made this structure. NEP89 quenched the two films, and PET-MAD relaxed them, and then, with every mass set to 25 u, melted the middle of the stack at 5000 K, held it at 3200 K for 4.5 ps, cooled it to 1400 K in 9 ps and then to 100 K, and relaxed it. r²SCAN at 500 eV (PAW, Γ point, dipole correction) then relaxed it for up to 12 steps, towards 0.12 eV/Å. Atoms tagged 0 stayed where the potentials put them, and those tagged 2 moved as one body. The undoped stacks' and crystalline oxides' values were calculated beforehand in the DFT code, with the same PAW files. A threshold shift is the vacuum step of a blank, which is the same stack with a layer of HfO₂, less this stack's.", "check_against_measurements": "This method missed its check: for six elements, differences between mean shifts were 0.32 V off, where 0.25 was allowed and predicting no change gives 0.44. That supports a large change's direction, and not its size. The other quantities are unchecked. Measured with Al alone, in other stacks: +40 mV for each 10¹⁴/cm² (Suarez-Segovia et al., IEEE Electron Device Letters), and +0.12 V for 0.56 nm of its oxide (Zheng et al., IEEE Transactions on Electron Devices, 2022). No measured shift was compared for Hg.", "limits": "There is no silicon channel, gate metal or fixed charge, and the layer was put at the interface by hand. The potentials have no explicit long-range electrostatics. PET-MAD's energies favour large dipoles more than r²SCAN's do, so it probably exaggerates differences between layers. The slab's free faces can set its gap. The melt's height is fixed by an assumed volume for each oxide, which the added thickness mostly repeats.", "note": "This is one small glass. Its step scatters from glass to glass by 0.6 to 1.2 V, depending on the layer, so only the mean of many is a prediction. A state's shares are as the DFT code divides it among the atoms, and another division would give other shares.", "zero_of_the_shifts": "The blank only adds HfO₂ to HfO₂, which should shift nothing, yet its vacuum step lies 0.26 ± 0.05 V from that of the stack with no layer, for an unknown cause. So the zero of these shifts is unsure by about that much, and those from the blank were mostly more negative than the measured ones.", "threshold_shift_of_all_cells_V": {"mean": -0.323, "standard_error": 0.075, "cells": 103, "mean_from_the_stack_with_no_layer": -0.052}, "r2SCAN": {"vacuum_step_hafnia_less_silica_eV": -2.181, "slab_gap_eV": 0.523, "highest_filled_state_shares": {"O": 0.93, "Si": 0.02, "Hf": 0.01, "Al": 0.0, "Hg": 0.04}, "lowest_empty_state_shares": {"O": 0.63, "Si": 0.01, "Hf": 0.01, "Al": 0.0, "Hg": 0.34}, "threshold_shift_V": 1.174, "largest_force_left_eV_per_angstrom": 1.149, "dopants": {"Al": {"effective_coordination_number": 4.32, "oxygen_bond_angstrom": 1.804, "share_of_its_oxygens_on_Si": 0.33, "share_of_its_oxygens_on_Hf": 0.67}, "Hg": {"effective_coordination_number": 2.14, "oxygen_bond_angstrom": 2.092, "share_of_its_oxygens_on_Si": 0.57, "share_of_its_oxygens_on_Hf": 0.29}}, "Si_O_Si_bridges": 40, "oxygens_on_one_Si": 16, "O_O_bonds": 0}, "structure_from_the_learned_potentials": {"cell_angstrom": [10.5, 10.5, 29.0], "elements": "O Si O Si O O O O O O Si O Si O O O O Si O Si O O O Si O O Si O O O O Si Si Si O O Si O Si O O O O O O O Si Si Si O Si O Si Si O Si O O O O Si O Si Si O O O O O O Si O O Hf O O Hf Hf Hf Hf O Hf O O Hf O Hf Hf Hf Hf O Hf O O O Hf O O Hf Hf O O O O O O O O O O O Hf Hf O O O O O Hf O Hf Hf O Hf Hf O O O Hf O O O O O O O Hf O O O O O O O O O Al O Al O Hg Al Hg O O O O O Hg Hg O Al", "tags": "011100111010010010100100011001100000111000110001110100000111101111111011211212222112122221111221122112222122121211212221211211122221121111121211111111111111111111", "positions_angstrom": [[3.092, 1.121, 7.709], [1.27, 9.288, 10.6], [5.351, 5.953, 9.869], [6.972, 8.584, 11.163], [2.183, 6.984, 5.918], [3.866, 6.94, 7.958], [1.769, 2.191, 9.714], [0.24, 8.04, 10.284], [4.299, 0.623, 10.987], [9.058, 6.115, 8.627], [4.104, 9.694, 11.757], [5.565, 9.463, 7.551], [1.804, 0.98, 8.674], [10.385, 5.616, 10.79], [3.583, 2.873, 5.895], [0.832, 9.074, 6.556], [1.558, 4.172, 12.007], [8.568, 6.41, 7.117], [1.849, 9.979, 9.269], [7.041, 9.083, 8.112], [3.903, 4.361, 8.192], [0.292, 10.319, 11.361], [1.005, 6.893, 8.229], [4.42, 4.039, 6.678], [9.868, 6.897, 6.227], [7.412, 7.027, 11.093], [9.51, 4.488, 14.856], [9.535, 0.22, 5.548], [8.294, 2.97, 8.177], [4.14, 9.842, 13.351], [5.372, 8.732, 11.386], [8.001, 0.454, 6.081], [0.483, 0.132, 6.283], [3.167, 1.306, 6.104], [6.786, 10.088, 5.343], [8.024, 4.979, 6.494], [3.09, 4.51, 11.581], [7.47, 4.566, 9.977], [0.364, 5.228, 12.332], [7.524, 7.674, 7.358], [7.779, 2.079, 5.902], [0.487, 0.898, 7.73], [7.212, 9.126, 9.663], [0.23, 7.785, 15.879], [7.997, 10.326, 7.61], [5.934, 3.531, 6.884], [3.774, 6.914, 6.314], [7.572, 2.99, 9.702], [5.039, 2.073, 11.16], [2.677, 8.945, 11.378], [7.532, 3.424, 6.826], [6.111, 2.278, 9.916], [3.947, 5.738, 9.065], [5.308, 9.598, 5.954], [4.627, 8.132, 5.602], [0.841, 7.464, 6.705], [4.285, 0.281, 5.536], [8.504, 2.266, 10.805], [7.951, 9.403, 12.127], [8.788, 3.089, 15.253], [8.437, 2.062, 16.465], [4.343, 5.45, 5.85], [10.413, 6.641, 9.49], [6.63, 5.634, 10.834], [9.905, 4.288, 13.275], [3.716, 5.057, 12.952], [3.933, 3.25, 11.039], [2.905, 5.568, 10.307], [9.722, 1.082, 16.716], [1.712, 0.873, 5.471], [0.859, 7.789, 14.309], [5.747, 4.721, 15.768], [3.666, 3.097, 21.65], [5.736, 8.928, 17.378], [8.47, 5.73, 14.876], [8.867, 8.343, 23.605], [8.702, 6.996, 16.362], [10.164, 3.092, 23.233], [2.252, 8.345, 22.132], [4.916, 3.093, 23.235], [6.387, 10.093, 21.843], [6.279, 1.59, 18.335], [2.686, 3.633, 17.722], [8.916, 6.592, 21.647], [8.653, 10.074, 19.536], [8.866, 1.345, 23.605], [10.163, 6.592, 23.233], [10.165, 10.092, 23.234], [7.5, 1.342, 22.129], [1.082, 4.779, 17.84], [2.444, 8.465, 20.085], [3.647, 3.117, 19.387], [10.234, 4.955, 19.474], [8.916, 10.091, 21.648], [3.618, 8.345, 23.608], [5.409, 5.331, 13.931], [1.949, 6.78, 18.02], [3.617, 4.849, 23.609], [2.251, 4.846, 22.133], [3.487, 6.832, 19.376], [6.444, 4.994, 12.288], [0.808, 4.843, 23.655], [3.617, 1.346, 23.607], [8.867, 4.844, 23.606], [1.138, 6.594, 21.844], [7.129, 10.16, 18.294], [8.917, 3.093, 21.647], [6.06, 8.342, 23.653], [0.125, 4.813, 16.032], [6.389, 3.092, 21.844], [2.415, 7.981, 14.48], [4.915, 10.092, 23.234], [0.692, 0.898, 18.219], [4.905, 6.314, 18.088], [6.059, 1.342, 23.656], [10.212, 9.516, 18.408], [1.138, 3.093, 21.846], [1.138, 10.095, 21.845], [7.502, 4.842, 22.13], [0.295, 2.93, 18.234], [2.25, 1.344, 22.133], [8.672, 6.325, 19.488], [7.605, 5.865, 17.732], [7.5, 8.343, 22.13], [3.582, 10.209, 19.369], [7.948, 8.218, 20.025], [4.804, 1.415, 19.8], [3.666, 10.094, 21.649], [4.914, 6.592, 23.233], [6.387, 6.592, 21.842], [3.667, 6.596, 21.649], [7.733, 4.658, 20.083], [8.112, 2.865, 17.887], [0.809, 8.343, 23.657], [10.034, 1.159, 19.794], [2.28, 1.412, 19.7], [9.214, 3.107, 19.563], [2.75, 4.917, 19.988], [9.876, 7.069, 18.054], [0.809, 1.342, 23.657], [5.43, 3.546, 18.413], [6.059, 4.842, 23.655], [4.41, 9.034, 15.945], [2.069, 9.823, 17.852], [5.68, 2.211, 12.642], [10.472, 8.94, 13.652], [0.818, 8.204, 17.671], [7.6, 1.453, 20.012], [4.088, 8.404, 14.358], [7.309, 8.286, 16.327], [3.005, 0.296, 15.682], [9.566, 9.907, 12.552], [0.696, 0.946, 14.654], [0.649, 6.479, 13.318], [9.375, 0.901, 13.489], [4.73, 0.301, 17.659], [5.278, 7.207, 14.059], [4.788, 8.578, 19.155], [7.52, 1.662, 13.182], [10.435, 2.306, 10.425], [6.977, 1.419, 16.305], [5.945, 5.042, 17.46]]}, "structure_after_r2SCAN": {"cell_angstrom": [10.5, 10.5, 29.0], "elements": "O Si O Si O O O O O O Si O Si O O O O Si O Si O O O Si O O Si O O O O Si Si Si O O Si O Si O O O O O O O Si Si Si O Si O Si Si O Si O O O O Si O Si Si O O O O O O Si O O Hf O O Hf Hf Hf Hf O Hf O O Hf O Hf Hf Hf Hf O Hf O O O Hf O O Hf Hf O O O O O O O O O O O Hf Hf O O O O O Hf O Hf Hf O Hf Hf O O O Hf O O O O O O O Hf O O O O O O O O O Al O Al O Hg Al Hg O O O O O Hg Hg O Al", "tags": "011100111010010010100100011001100000111000110001110100000111101111111011211212222112122221111221122112222122121211212221211211122221121111121211111111111111111111", "positions_angstrom": [[3.092, 1.121, 7.709], [1.227, 9.284, 10.478], [5.286, 5.974, 9.929], [6.89, 8.578, 11.208], [2.183, 6.984, 5.918], [3.866, 6.94, 7.958], [1.707, 2.159, 9.747], [0.186, 8.033, 10.256], [4.108, 0.626, 10.936], [9.058, 6.115, 8.627], [3.954, 9.726, 11.739], [5.565, 9.463, 7.551], [1.804, 0.98, 8.674], [10.37, 5.586, 10.688], [3.583, 2.873, 5.895], [0.832, 9.074, 6.556], [1.474, 4.261, 12.127], [8.568, 6.41, 7.117], [1.91, 9.939, 9.186], [7.041, 9.083, 8.112], [3.903, 4.361, 8.192], [0.217, 10.383, 11.112], [1.005, 6.893, 8.229], [4.42, 4.039, 6.678], [9.868, 6.897, 6.227], [7.251, 7.004, 11.266], [8.817, 4.537, 14.419], [9.535, 0.22, 5.548], [8.294, 2.97, 8.177], [3.805, 9.857, 13.391], [5.32, 8.85, 11.578], [8.001, 0.454, 6.081], [0.483, 0.132, 6.283], [3.167, 1.306, 6.104], [6.786, 10.088, 5.343], [8.024, 4.979, 6.494], [2.978, 4.604, 11.553], [7.408, 4.594, 9.909], [0.201, 5.25, 12.238], [7.524, 7.674, 7.358], [7.779, 2.079, 5.902], [0.487, 0.898, 7.73], [7.082, 9.056, 9.688], [-0.266, 7.864, 15.58], [7.997, 10.326, 7.61], [5.934, 3.531, 6.884], [3.774, 6.914, 6.314], [7.464, 3.019, 9.637], [4.862, 2.084, 11.09], [2.58, 8.925, 11.365], [7.532, 3.424, 6.826], [5.973, 2.357, 9.891], [3.947, 5.738, 9.065], [5.308, 9.598, 5.954], [4.627, 8.132, 5.602], [0.841, 7.464, 6.705], [4.285, 0.281, 5.536], [8.385, 2.26, 10.712], [7.936, 9.396, 12.122], [8.086, 3.13, 14.751], [7.56, 2.119, 15.928], [4.343, 5.45, 5.85], [10.407, 6.638, 9.434], [6.567, 5.586, 10.838], [9.552, 4.338, 13.005], [3.679, 5.29, 12.806], [3.762, 3.26, 11.113], [2.808, 5.564, 10.233], [8.756, 1.065, 16.271], [1.712, 0.873, 5.471], [0.661, 7.803, 14.181], [5.211, 4.525, 15.543], [2.535, 3.083, 20.992], [5.392, 8.291, 17.196], [7.701, 5.743, 14.396], [7.735, 8.329, 22.947], [8.304, 6.997, 15.885], [9.032, 3.078, 22.575], [1.121, 8.331, 21.474], [3.784, 3.079, 22.576], [5.256, 10.079, 21.185], [5.396, 1.674, 17.68], [1.757, 3.612, 17.087], [7.784, 6.578, 20.989], [7.659, 10.1, 18.909], [7.735, 1.331, 22.947], [9.032, 6.578, 22.575], [9.033, 10.078, 22.576], [6.369, 1.329, 21.471], [0.232, 4.85, 17.525], [1.276, 8.382, 19.32], [2.652, 3.005, 18.701], [9.331, 4.879, 19.129], [7.784, 10.078, 20.99], [2.486, 8.332, 22.95], [5.378, 5.372, 13.836], [1.364, 6.736, 17.402], [2.486, 4.835, 22.951], [1.12, 4.832, 21.475], [2.7, 6.836, 18.836], [6.314, 4.783, 12.195], [-0.324, 4.829, 22.997], [2.486, 1.332, 22.949], [7.735, 4.83, 22.948], [0.007, 6.581, 21.186], [5.99, 10.159, 17.768], [7.786, 3.079, 20.988], [4.929, 8.328, 22.995], [-0.754, 5.0, 15.693], [5.257, 3.078, 21.186], [2.2, 7.786, 14.531], [3.783, 10.078, 22.576], [-0.26, 0.904, 17.712], [4.424, 6.413, 17.67], [4.928, 1.328, 22.998], [9.376, 9.478, 18.053], [0.006, 3.079, 21.188], [0.007, 10.081, 21.187], [6.37, 4.829, 21.471], [-0.6, 2.951, 17.724], [1.119, 1.33, 21.475], [7.884, 6.337, 18.949], [6.954, 5.977, 17.171], [6.369, 8.329, 21.472], [2.554, 10.135, 18.812], [6.854, 8.192, 19.258], [3.877, 1.23, 19.124], [2.535, 10.08, 20.991], [3.783, 6.578, 22.575], [5.256, 6.578, 21.184], [2.535, 6.582, 20.991], [6.705, 4.734, 19.38], [7.163, 3.01, 17.283], [-0.323, 8.329, 22.999], [9.003, 1.183, 19.227], [1.277, 1.338, 19.23], [8.252, 3.119, 18.988], [1.727, 4.856, 19.29], [9.363, 6.961, 17.698], [-0.323, 1.328, 22.999], [4.524, 3.555, 18.045], [4.928, 4.828, 22.997], [4.166, 9.178, 15.961], [1.164, 9.861, 17.204], [5.518, 2.005, 12.573], [10.656, 9.124, 13.417], [0.199, 8.238, 17.433], [6.593, 1.5, 19.34], [3.821, 8.352, 14.427], [7.084, 8.42, 16.062], [3.24, 0.679, 15.106], [9.577, 9.943, 12.356], [0.706, 1.197, 14.218], [0.316, 6.531, 13.21], [9.4, 1.002, 13.195], [3.292, 1.135, 17.169], [5.101, 7.249, 14.274], [3.841, 8.634, 18.73], [7.444, 1.612, 12.848], [10.303, 2.332, 10.259], [6.093, 1.474, 15.716], [5.365, 4.936, 17.222]]}, "run_times": ["melt and quench of 2 cells with the learned potential PET-MAD, 64 runs (162 atoms): 2,296 to 6,358 s each on 4 vCPUs (AMD EPYC, Intel Xeon).", "r²SCAN relaxation, 126 runs (162 atoms): 115 to 1,462 s each on 16 vCPUs (AMD EPYC, Intel Xeon).", "HSE06 single point, 4 runs (162 atoms): 617 to 666 s each on 16 vCPUs (AMD EPYC)."]}